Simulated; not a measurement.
{"formula": "La2Ag3AuZn4", "space_group": "P-4m2", "property": "optical response and colour of a metal", "method": {"name": "r²SCAN", "program": "dft", "known_error": "In our tests on 21 metals, its reflectance near 633 nm missed the measured one by 4 percentage points in the median, but by 19 to 28 in copper, TiN and AuAl₂, and in an earlier test by 38 in VN."}, "notes": ["The spectrum is that of independent particles, without local fields or spin–orbit coupling. The free electrons' damping isn't calculated, but taken as 0.1 eV. The transitions between bands are smeared by 0.1 eV, and their lifetimes, which would smooth peaks and dips, are left out.", "A reflectance is a flat surface's at normal incidence, and the colour is that of its mirror reflection in daylight. They and ε are means over polarisations. The film is free-standing and has that mean ε, and the sunlight is AM1.5G. The sphere is far smaller than the wavelength, and a value for a range is a mean over photon energy.", "r²SCAN puts the filled d bands of Ag too high, so any transitions from them begin too low, in a true metal by some tenths of an eV. r²SCAN misplaces the f levels of La, so the transitions from or to them are unreliable.", "The lowest plasmon is taken as the first energy at which ε₁ rises through zero with an ε₂ under 2, or under 5 if that zero is sharp. The strongest peak of energy loss can lie far higher. Over 8 eV ε₁ often grazes zero, so the plasmon can be many eV wide, and another zero could have counted. Its energy hasn't been tested against measurement."], "caution": "The crystal's structure or ground state is in some doubt; see the notes after the results.", "values": {"unscreened_plasma_energy_of_free_electrons_eV": 4.13, "least_unscreened_plasma_energy_over_polarisations_eV": 3.31, "polarisation_of_plasmon_and_onset": "across c", "lowest_plasmon_eV": 11.03, "interband_onset_eV": null, "reflectance_percent": {"450 nm": 63, "550 nm": 69, "633 nm": 66, "650 nm": 67}, "permittivity_at_633_nm": {"ε1": -11, "ε2": 15}, "interband_ε2": {"0.5 eV": 109, "0.75 eV": 64, "1 eV": 42, "1.25 eV": 25, "1.5 eV": 19, "2 eV": 15, "3 eV": 4.6, "5 eV": 6.6}, "plasmonic_quality_−ε1/ε2_at_633_nm": 0.71, "colour_CIELAB": {"L*": 86, "a*": -3, "b*": 5, "C*": 6}, "sunlight_absorbed_by_an_opaque_piece_percent": 29, "daylight_through_a_10_nm_film_percent": 32, "width_of_hyperbolic_range_eV": 0.0, "absorption_of_a_small_sphere_in_water_um2_per_um3": {"400 to 700 nm": 29, "700 to 1350 nm": 4.2}, "mean_interband_ε2_from_800_to_2500_nm": 47}, "structure": {"cell": {"a": 4.56, "c": 10.053}, "sites": [["La", "2g", 0, 0.5, 0.2483], ["Ag", "1a", 0, 0, 0], ["Ag", "2g", 0, 0.5, 0.6237], ["Au", "1b", 0.5, 0.5, 0], ["Zn", "1c", 0.5, 0.5, 0.5], ["Zn", "1d", 0, 0, 0.5], ["Zn", "2g", 0, 0.5, 0.875]], "relaxed_in": "r²SCAN", "starting_structure": "a calculated one from the Alexandria database"}, "ground_state": {"method": "r²SCAN", "program": "dft", "energy_above_hull_meV_per_atom": 63, "magnetic_order": "none"}, "notes_on_the_results": {"notes": ["The free electrons' plasma energy is 4.13 eV (4.5 across c and 3.3 along c). The plasmon is given for light polarised across c, where the crystal conducts best. That polarisation's ε₁ first rises through zero at 3.54 eV, but with an ε₂ of 5.7 that is too damped to count as a plasmon. The lowest zero that is sharp, or has little loss, is the plasmon at 11.03 eV.", "Up to 8 eV, the mean ε₂ of the transitions between bands has a local peak of 7.0 at 5.3 eV. For light polarised across c, the ε₂ of the transitions between bands is already over 1 at 0.3 eV, the lowest energy that is looked at, so no onset is given. A clear window, in which it stays under 1 just above the plasmon, is looked for only where the plasmon lies under 5 eV.", "At 633 nm, depending on the polarisation, it reflects 66% across c and 68% along c, a contrast of 2 points.", "Between 0.5 and 5 eV, a small sphere of it in water absorbs with its most prominent peak at 3.04 eV, where its cross-section for each volume is 68 μm² per μm³ and ε is −2.6 + 4.0i for the polarisation that absorbs most. The sphere's plasmon needs ε₁ near −3.5 and a small ε₂.", "From 4.35 eV to 5.24 eV, ε₁ is negative for one polarisation and positive for another, and that is the widest of several such stretches. But to count as hyperbolic it has to be larger in size than ε₂ in both, and no such range is 0.05 eV wide. Within that stretch it comes nearest at 4.76 eV, where ε is −1.1 + 6.2i across c and 2.8 + 5.1i along c.", "The remaining notes are on the crystal's structure and ground state.", "The crystal's relaxation moved far from the starting structure."]}, "run_times": {"this_property": ["r²SCAN single point with independent-particle optics (10 atoms, 294 k-points, 147-point k-mesh for the optics, 162 bands, k·p interpolation between the k-points): 87 s on 4 vCPUs (AMD EPYC)."]}}